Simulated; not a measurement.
{"material": "amorphous Si₀.₇Zr₀.₃O₂ on 4H-SiC", "family": "amorphous insulators on GaN and silicon carbide", "design": {"channel": "4H-SiC", "host": "Si", "guest": "Zr", "share": 0.3, "nitrogen": 0}, "what": "band alignment of amorphous Si₀.₇Zr₀.₃O₂ on 4H-SiC(0001)", "method": "The line-up is the mean of 10 stacks in r²SCAN, and the insulator's edges are the median of 6 vibrating cells in dielectric-dependent PBE0. All were quenched with the learned potential PET-MAD. The channel's edges are HSE06's, with spin–orbit coupling. The code is our DFT code, but for the channel's lattice and spin–orbit shift and the permittivity, which are VASP's. The interfaces are abrupt, with no interlayer. A stack has a gap if r²SCAN gives it over 0.3 eV at its one k-point. The others are averaged in, and the barriers are unsound if they are the majority. The optical permittivity is from r²SCAN in VASP.", "check_against_measurements": {"summary": "Barriers for holes were compared with 18 photoemission values from three groups, mostly of simple oxides on GaN. A change of insulator within one group's values was 0.63 eV off, against 1.03 eV for predicting no change, but among the metal oxides alone it was hardly better than predicting no change. Barriers for electrons failed the same check (1.6 eV off, no better than no change), and oxynitrides, the interface's own dipole and the other properties are unchecked.", "properties": {"barrier for holes": {"bar": "missed, with an error in a change of 0.63 eV, where 0.5 was allowed and predicting no change gives 1.03", "least_change_taken_as_resolved": "0.65 eV"}}, "failed": {"barrier for electrons": "an error in a change of 1.63 eV, against a bar of 0.50 and 1.60 for predicting no change"}}, "known_limit": "Against 12 measured cases on GaN and SiC, ten of this method's conduction edges were within about 0.8 eV, as often high as low. MgO's was about 3 eV too low, and that of an oxide of Al and Ti 1.5 eV too high. So a change in the barrier for electrons between insulators was no better than predicting none.", "caveats": ["By our own rule, a cell is partly crystallised if its cations' strongest Bragg peak is over half a perfect crystal's. Glassy ones have 0.15 to 0.4 of it, and some lie between.", "The hybrid's gaps of these glasses can miss those of real films by about 2 eV either way. Silica's is 9.9 eV against a measured 8.9 (Afanas'ev and Stesmans, 2000), and MgO's barriers on GaN are 2.3 eV for holes and 0.1 for electrons, against a measured 1.2 and 2.8 (Supardan and colleagues, 2019)."], "against_photoemission": "This very pair wasn't compared. In the check's SiO₂ on 4H-SiC, the insulator's conduction edge over the channel's valence edge is 0.13 eV above one group's measured value, and the barrier for holes is 0.88 eV above one group's measured value. This design may miss by another amount.", "percent_of_stacks_with_a_gap": 100.0, "channel_gap_ev": 3.137, "values": {"electron_barrier_ev": 1.949, "hole_barrier_ev": 3.105, "insulator_gap_ev": 8.192, "density_g_cm3": 2.932, "optical_permittivity": 2.623}, "standard_errors_of_sampling": {"electron_barrier_ev": 0.179, "hole_barrier_ev": 0.154, "insulator_gap_ev": 0.126, "density_g_cm3": 0.053, "optical_permittivity": 0.034}, "partly_crystallised_but_counted_with_the_rest": {"stacks": "0 of 10", "cells_of_the_glass": "0 of 6"}, "definitions": "The barrier for holes is the channel's valence edge less the insulator's, and that for electrons is the insulator's conduction edge less the channel's. By our own rule, the glass's valence edge passes over one filled level for every 20 anions, which in oxides usually puts it 0.2 to 0.7 eV under the highest, and with nitrogen can put it further. Its conduction edge passes over up to as many empty levels that are spread over fewer than ten atoms.", "run_times": ["r²SCAN and HSE06 on the channel's crystal in our DFT code (8 atoms): 8 s on 16 vCPUs (Intel Xeon).", "melt, quench and vibrations of the glass with PET-MAD, 6 runs (111 atoms): 1,100 to 2,789 s each on 4 vCPUs (AMD EPYC, Intel Xeon).", "r²SCAN relaxation of the glass in our DFT code, 6 runs (111 atoms): 137 to 367 s each on 16 vCPUs (AMD EPYC, Intel Xeon).", "levels of the glass in our DFT code, once with HSE06 and twice with dielectric-dependent PBE0, 6 runs (111 atoms): 236 to 490 s each on 16 vCPUs (AMD EPYC, Intel Xeon).", "melt and quench of the insulator on the channel with PET-MAD, 10 runs (282 atoms): 1,177 to 1,919 s each on 16 vCPUs (AMD EPYC).", "r²SCAN relaxation of the stack in our DFT code, 10 runs (378 atoms): 155 to 318 s each on 16 vCPUs (AMD EPYC, Intel Xeon)."]}